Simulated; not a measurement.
{"material": "amorphous SiO₂/largely crystalline HfO₂ with an oxide layer of 75% La and 25% Mg", "family": "dipole layers between amorphous silica and largely crystalline hafnia", "design": {"dopant": "La", "codopant": "Mg", "share": 25}, "added_cations_1e14_per_cm2": {"La": 5.44, "Mg": 1.81}, "method": "Learned potentials made this structure. NEP89 quenched the two films, and PET-MAD relaxed them, and then, with every mass set to 25 u, melted the middle of the stack at 5000 K, held it at 3200 K for 4.5 ps, cooled it to 1400 K in 9 ps and then to 100 K, and relaxed it. r²SCAN at 500 eV (PAW, Γ point, dipole correction) then relaxed it for up to 12 steps, towards 0.12 eV/Å. Atoms tagged 0 stayed where the potentials put them, and those tagged 2 moved as one body. The undoped stacks' and crystalline oxides' values were calculated beforehand in the DFT code, with the same PAW files. A threshold shift is the vacuum step of a blank, which is the same stack with a layer of HfO₂, less this stack's.", "check_against_measurements": "This method missed its check: for six elements, differences between mean shifts were 0.32 V off, where 0.25 was allowed and predicting no change gives 0.44. That supports a large change's direction, and not its size. The other quantities are unchecked.", "limits": "There is no silicon channel, gate metal or fixed charge, and the layer was put at the interface by hand. The potentials have no explicit long-range electrostatics. PET-MAD's energies favour large dipoles more than r²SCAN's do, so it probably exaggerates differences between layers. The slab's free faces can set its gap. The melt's height is fixed by an assumed volume for each oxide, which the added thickness mostly repeats.", "note": "This is one small glass. Its step scatters from glass to glass by 0.6 to 1.2 V, depending on the layer, so only the mean of many is a prediction. A state's shares are as the DFT code divides it among the atoms, and another division would give other shares.", "zero_of_the_shifts": "The blank only adds HfO₂ to HfO₂, which should shift nothing, yet its vacuum step lies 0.26 ± 0.05 V from that of the stack with no layer, for an unknown cause. So the zero of these shifts is unsure by about that much, and those from the blank were mostly more negative than the measured ones.", "threshold_shift_of_all_cells_V": {"mean": -0.544, "standard_error": 0.069, "cells": 126, "mean_from_the_stack_with_no_layer": -0.279}, "r2SCAN": {"vacuum_step_hafnia_less_silica_eV": 0.206, "slab_gap_eV": 3.638, "highest_filled_state_shares": {"Si": 0.0, "O": 0.95, "Hf": 0.05, "La": 0.0, "Mg": 0.0}, "lowest_empty_state_shares": {"Si": 0.06, "O": 0.48, "Hf": 0.0, "La": 0.45, "Mg": 0.01}, "threshold_shift_V": -1.579, "largest_force_left_eV_per_angstrom": 0.099, "dopants": {"La": {"effective_coordination_number": 4.38, "oxygen_bond_angstrom": 2.362, "share_of_its_oxygens_on_Si": 0.6, "share_of_its_oxygens_on_Hf": 0.36}, "Mg": {"effective_coordination_number": 4.39, "oxygen_bond_angstrom": 2.056, "share_of_its_oxygens_on_Si": 0.38, "share_of_its_oxygens_on_Hf": 0.5}}, "Si_O_Si_bridges": 42, "oxygens_on_one_Si": 12, "O_O_bonds": 0}, "structure_from_the_learned_potentials": {"cell_angstrom": [10.5, 10.5, 29.0], "elements": "Si Si Si O Si O Si O O O O Si Si Si Si O O Si O Si Si O O Si O Si O O Si O O Si O Si O Si Si O Si Si Si O O O O O O O O Si O O O O Si O O O O O O O O O O O O O O O O O O Hf Hf O O O O O O O O O Hf O O O O O O O O Hf O O O Hf O Hf O O Hf O Hf Hf Hf O O O Hf O O Hf Hf O O Hf O O Hf Hf O O O Hf Hf O O Hf Hf O Hf O O O O Hf Hf O O Hf O O La O O O O O La La La Mg O Mg O La O La O O O", "tags": "1011110001110111010111011010011010000100011100000101010010010000010101112111121121112221222121112212112211222222221122221121211112112121121212211111111111111111111", "positions_angstrom": [[5.687, 5.931, 13.059], [4.583, 10.281, 6.103], [3.62, 5.58, 11.0], [8.978, 0.021, 12.203], [9.263, 4.768, 14.249], [8.077, 4.323, 10.091], [7.96, 3.932, 8.488], [3.571, 0.845, 5.345], [2.392, 4.998, 7.607], [4.656, 4.385, 10.66], [6.257, 6.62, 9.75], [7.511, 5.852, 10.549], [2.43, 1.911, 5.862], [3.057, 0.781, 11.34], [5.08, 2.813, 10.52], [2.874, 0.648, 9.73], [4.439, 0.126, 7.706], [1.582, 4.981, 13.255], [9.932, 1.533, 7.361], [9.91, 2.245, 15.404], [8.79, 9.902, 10.736], [4.509, 6.566, 11.992], [4.771, 2.489, 8.884], [1.579, 1.897, 13.496], [4.065, 2.037, 11.516], [3.667, 1.329, 8.507], [3.236, 6.372, 9.644], [2.744, 3.464, 5.434], [8.448, 7.494, 6.66], [10.42, 5.015, 13.077], [1.63, 1.31, 11.954], [3.612, 7.319, 6.39], [2.258, 5.193, 11.774], [7.721, 10.218, 5.921], [0.664, 5.128, 5.741], [2.115, 6.365, 8.438], [6.062, 6.389, 8.128], [8.422, 1.636, 15.566], [2.249, 4.91, 5.982], [8.604, 1.15, 8.215], [9.87, 1.815, 5.757], [6.54, 2.394, 11.018], [10.024, 8.924, 10.23], [8.855, 6.693, 10.345], [9.361, 3.34, 5.42], [0.924, 1.578, 5.292], [7.606, 2.42, 8.03], [9.434, 7.773, 7.938], [8.337, 8.736, 5.619], [9.912, 7.507, 9.438], [4.711, 6.505, 7.268], [3.748, 9.946, 11.915], [7.852, 10.403, 7.534], [2.525, 0.961, 14.34], [9.651, 4.77, 6.164], [9.295, 4.494, 7.736], [0.743, 6.606, 9.262], [6.132, 10.405, 5.576], [3.072, 6.178, 5.334], [1.997, 3.464, 13.657], [4.128, 8.732, 5.804], [7.008, 7.414, 7.354], [8.808, 6.131, 5.829], [6.715, 4.896, 8.118], [2.352, 7.602, 7.4], [10.456, 1.886, 13.852], [8.712, 0.802, 5.178], [5.942, 7.265, 13.96], [2.51, 1.845, 7.489], [8.926, 0.809, 9.766], [7.018, 5.833, 12.066], [9.918, 3.895, 15.468], [8.655, 1.666, 23.749], [3.121, 6.847, 19.705], [8.377, 10.366, 19.669], [1.942, 6.608, 17.916], [4.81, 8.598, 16.38], [8.625, 3.417, 21.794], [4.53, 6.833, 18.264], [1.759, 3.454, 18.149], [0.97, 8.652, 23.822], [4.491, 8.63, 20.122], [7.258, 1.646, 19.81], [9.783, 5.208, 20.148], [4.779, 5.154, 22.278], [8.658, 8.658, 23.758], [8.622, 10.406, 21.802], [1.976, 8.583, 19.701], [5.899, 3.408, 21.982], [3.409, 1.659, 23.761], [8.628, 6.916, 21.793], [4.517, 1.696, 20.129], [0.655, 6.911, 21.993], [3.151, 3.419, 19.695], [5.255, 1.579, 16.353], [7.314, 5.206, 19.76], [3.41, 8.65, 23.749], [7.369, 6.908, 23.375], [1.999, 1.676, 19.945], [10.035, 5.162, 22.28], [7.079, 7.101, 17.91], [6.974, 10.375, 17.98], [7.363, 3.412, 23.375], [3.376, 6.888, 21.801], [8.428, 6.998, 19.594], [3.057, 10.409, 19.754], [10.035, 8.657, 22.292], [3.369, 10.411, 21.804], [3.37, 3.399, 21.795], [3.408, 5.145, 23.755], [10.036, 1.66, 22.287], [0.968, 1.66, 23.817], [0.966, 5.16, 23.813], [7.366, 10.41, 23.383], [5.702, 8.664, 18.386], [1.958, 5.157, 20.038], [0.647, 3.41, 21.996], [2.12, 10.406, 23.392], [6.22, 8.655, 23.806], [0.648, 10.407, 22.009], [8.358, 3.395, 19.64], [5.824, 5.148, 18.389], [6.214, 5.159, 23.804], [1.797, 0.002, 18.085], [8.656, 5.166, 23.745], [0.568, 5.124, 18.562], [5.723, 1.686, 18.393], [7.212, 8.673, 19.886], [4.449, 10.444, 18.318], [2.118, 6.902, 23.385], [0.584, 8.653, 18.193], [9.771, 8.675, 20.084], [4.778, 1.659, 22.284], [9.884, 6.902, 18.132], [6.216, 1.665, 23.808], [9.77, 1.598, 20.089], [5.761, 5.428, 16.339], [4.786, 8.654, 22.282], [0.567, 1.736, 18.432], [5.894, 10.409, 21.998], [0.485, 1.617, 16.389], [2.119, 3.406, 23.383], [5.901, 6.904, 21.984], [4.526, 5.15, 20.146], [10.199, 8.082, 14.606], [1.098, 8.635, 16.206], [7.003, 3.377, 17.935], [9.771, 3.452, 18.248], [1.947, 6.138, 14.307], [9.667, 10.291, 18.044], [8.615, 2.318, 11.92], [3.651, 6.632, 16.013], [3.376, 0.06, 16.177], [8.291, 10.415, 16.515], [8.379, 8.772, 15.498], [7.13, 7.136, 15.756], [7.327, 9.248, 10.62], [5.636, 8.814, 12.0], [8.119, 3.793, 13.634], [6.37, 3.32, 15.421], [4.524, 3.482, 18.212], [5.202, 4.621, 13.771], [8.741, 6.169, 14.835]]}, "structure_after_r2SCAN": {"cell_angstrom": [10.5, 10.5, 29.0], "elements": "Si Si Si O Si O Si O O O O Si Si Si Si O O Si O Si Si O O Si O Si O O Si O O Si O Si O Si Si O Si Si Si O O O O O O O O Si O O O O Si O O O O O O O O O O O O O O O O O O Hf Hf O O O O O O O O O Hf O O O O O O O O Hf O O O Hf O Hf O O Hf O Hf Hf Hf O O O Hf O O Hf Hf O O Hf O O Hf Hf O O O Hf Hf O O Hf Hf O Hf O O O O Hf Hf O O Hf O O La O O O O O La La La Mg O Mg O La O La O O O", "tags": "1011110001110111010111011010011010000100011100000101010010010000010101112111121121112221222121112212112211222222221122221121211112112121121212211111111111111111111", "positions_angstrom": [[5.706, 5.96, 13.048], [4.583, 10.281, 6.103], [3.642, 5.594, 10.987], [8.961, 0.046, 12.183], [9.295, 4.797, 14.214], [8.08, 4.34, 10.083], [7.96, 3.932, 8.488], [3.571, 0.845, 5.345], [2.392, 4.998, 7.607], [4.673, 4.402, 10.627], [6.27, 6.632, 9.74], [7.521, 5.868, 10.546], [2.43, 1.911, 5.862], [3.06, 0.81, 11.34], [5.093, 2.827, 10.512], [2.882, 0.655, 9.729], [4.439, 0.126, 7.706], [1.602, 5.014, 13.235], [9.932, 1.533, 7.361], [9.953, 2.292, 15.389], [8.792, 9.924, 10.719], [4.532, 6.579, 11.969], [4.771, 2.489, 8.884], [1.6, 1.94, 13.467], [4.076, 2.06, 11.508], [3.667, 1.329, 8.507], [3.247, 6.382, 9.627], [2.744, 3.464, 5.434], [8.448, 7.494, 6.66], [10.446, 5.035, 13.04], [1.629, 1.361, 11.92], [3.612, 7.319, 6.39], [2.275, 5.22, 11.749], [7.721, 10.218, 5.921], [0.664, 5.128, 5.741], [2.115, 6.365, 8.438], [6.062, 6.389, 8.128], [8.466, 1.684, 15.549], [2.249, 4.91, 5.982], [8.604, 1.15, 8.215], [9.87, 1.815, 5.757], [6.558, 2.408, 10.986], [10.027, 8.943, 10.219], [8.87, 6.701, 10.344], [9.361, 3.34, 5.42], [0.924, 1.578, 5.292], [7.606, 2.42, 8.03], [9.434, 7.773, 7.938], [8.337, 8.736, 5.619], [9.918, 7.52, 9.441], [4.711, 6.505, 7.268], [3.75, 9.97, 11.906], [7.852, 10.403, 7.534], [2.558, 0.98, 14.267], [9.651, 4.77, 6.164], [9.295, 4.494, 7.736], [0.743, 6.611, 9.251], [6.132, 10.405, 5.576], [3.072, 6.178, 5.334], [2.03, 3.501, 13.639], [4.128, 8.732, 5.804], [7.008, 7.414, 7.354], [8.808, 6.131, 5.829], [6.715, 4.896, 8.118], [2.352, 7.602, 7.4], [10.482, 1.927, 13.829], [8.712, 0.802, 5.178], [5.948, 7.298, 13.938], [2.51, 1.845, 7.489], [8.949, 0.821, 9.752], [7.044, 5.878, 12.062], [9.961, 3.941, 15.436], [8.662, 1.736, 23.723], [3.141, 6.908, 19.687], [8.393, 10.437, 19.646], [1.987, 6.643, 17.89], [4.787, 8.684, 16.367], [8.632, 3.487, 21.768], [4.565, 6.906, 18.255], [1.782, 3.521, 18.13], [0.977, 8.722, 23.796], [4.504, 8.703, 20.095], [7.27, 1.714, 19.787], [9.79, 5.275, 20.116], [4.786, 5.224, 22.252], [8.665, 8.728, 23.732], [8.629, 10.475, 21.776], [1.993, 8.638, 19.675], [5.906, 3.477, 21.956], [3.416, 1.728, 23.735], [8.635, 6.986, 21.767], [4.529, 1.763, 20.103], [0.662, 6.98, 21.967], [3.168, 3.485, 19.674], [5.281, 1.626, 16.325], [7.328, 5.28, 19.731], [3.417, 8.719, 23.723], [7.376, 6.977, 23.349], [2.009, 1.747, 19.929], [10.042, 5.232, 22.254], [7.107, 7.17, 17.878], [6.995, 10.442, 17.955], [7.37, 3.482, 23.349], [3.383, 6.958, 21.775], [8.45, 7.063, 19.562], [3.077, 10.475, 19.739], [10.042, 8.727, 22.266], [3.376, 10.481, 21.778], [3.377, 3.468, 21.769], [3.415, 5.215, 23.729], [10.042, 1.73, 22.261], [0.975, 1.73, 23.791], [0.972, 5.23, 23.787], [7.373, 10.479, 23.357], [5.72, 8.734, 18.37], [1.97, 5.222, 20.029], [0.654, 3.48, 21.97], [2.127, 10.475, 23.366], [6.226, 8.725, 23.78], [0.655, 10.477, 21.983], [8.376, 3.466, 19.613], [5.837, 5.211, 18.377], [6.221, 5.228, 23.778], [1.807, 0.069, 18.087], [8.662, 5.236, 23.719], [0.595, 5.19, 18.551], [5.743, 1.744, 18.379], [7.226, 8.74, 19.86], [4.469, 10.516, 18.304], [2.125, 6.972, 23.359], [0.6, 8.734, 18.189], [9.788, 8.748, 20.048], [4.785, 1.729, 22.258], [9.917, 6.971, 18.104], [6.223, 1.735, 23.782], [9.781, 1.662, 20.06], [5.764, 5.497, 16.317], [4.793, 8.723, 22.256], [0.586, 1.809, 18.426], [5.901, 10.478, 21.972], [0.546, 1.682, 16.366], [2.126, 3.476, 23.357], [5.908, 6.974, 21.958], [4.542, 5.214, 20.113], [10.259, 8.085, 14.622], [1.185, 8.696, 16.197], [7.023, 3.446, 17.912], [9.789, 3.515, 18.22], [1.964, 6.179, 14.275], [9.688, 10.358, 18.015], [8.646, 2.342, 11.94], [3.646, 6.718, 16.022], [3.347, 0.133, 16.176], [8.314, 10.457, 16.492], [8.432, 8.794, 15.51], [7.174, 7.167, 15.752], [7.334, 9.28, 10.562], [5.644, 8.826, 11.968], [8.148, 3.824, 13.605], [6.39, 3.38, 15.436], [4.542, 3.544, 18.185], [5.238, 4.629, 13.72], [8.745, 6.186, 14.79]]}, "run_times": ["melt and quench of 2 cells with the learned potential PET-MAD, 64 runs (163 atoms): 2,056 to 5,463 s each on 4 vCPUs (AMD EPYC, Intel Xeon).", "r²SCAN relaxation, 126 runs (163 atoms): 130 to 1,142 s each on 16 vCPUs (AMD EPYC, Intel Xeon).", "HSE06 single point, 4 runs (163 atoms): 418 to 1,018 s each on 16 vCPUs (AMD EPYC, Intel Xeon)."]}